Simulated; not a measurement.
{"formula": "Au6Sn2Ge", "space_group": "C2/m", "property": "Mössbauer parameters", "of": {"nucleus": "119Sn"}, "method": {"name": "r²SCAN", "program": "dft", "known_error": "In our tests its isomer shifts missed 27 measured ones by 0.12 mm/s on average, and its splittings were typically a quarter off, and too large for tin(II)."}, "notes": ["The parameters are for atoms at rest. Velocities are for the γ ray of 23.87 keV. The splitting has the sign of eQVzz, for the excited level's tabulated quadrupole moment Q of −132 mb (Stone, IAEA, INDC(NDS)-0833, 2021).", "The isomer shift is against CaSnO₃ or SnO₂, from the density at the nucleus by a straight line that is fitted to the measured shifts of 27 sites. How well it ranks similar crystals hasn't been tested.", "Spin–orbit coupling is left out, which can move the gradients at and beside Au and Sn. In our tests it moved some heavy elements' by next to nothing, and Bi's in Bi₂Se₃ by over half."], "structure": {"cell": {"a": 17.063, "b": 3.73, "c": 6.351, "beta": 110}, "sites": [["Au", "4i", 0.1103, 0, 0.8166], ["Au", "4i", 0.2621, 0, 0.1863], ["Au", "4i", 0.471, 0, 0.6818], ["Sn", "4i", 0.1614, 0, 0.4442], ["Ge", "2a", 0, 0, 0]], "relaxed_in": "r²SCAN", "starting_structure": "a calculated one from the Alexandria database"}, "values": {"sites": {"Sn": {"isomer_shift_mm_per_s": 2.32, "quadrupole_splitting_mm_per_s": 1.07, "Vzz_1e21_V_per_m2": -12.7, "asymmetry": 0.32, "Vzz_axis": "towards a neighbouring Au"}}}, "ground_state": {"method": "r²SCAN", "program": "dft", "energy_above_hull_meV_per_atom": 110, "magnetic_order": "none"}, "notes_on_the_results": {"notes": ["By Löwdin's projections, Sn's valence shell holds 1.66 s and 2.65 p electrons, of which the p orbital along the axis of Vzz holds 1.01 electrons, and the two across it 0.82 each on average. These counts move charge from anions to cations, so they compare only between sites with like neighbours, and to about 0.03 electron. In our tests an imbalance of under 0.2 electron followed the gradient poorly. In a few test crystals an s electron was worth about +3.6 mm/s of shift, and a p electron −0.4."]}, "run_times": {"this_property": ["r²SCAN single point with electric field gradients, 2 runs (9 atoms): 21 s (2,496 k-points) and 24 s (1,080 k-points) on 16 vCPUs.", "r²SCAN single point (9 atoms, 480 k-points): 21 s on 16 vCPUs (Intel Xeon).", "Together these used 18 vCPU-minutes."]}}